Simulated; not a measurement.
{"formula": "PrPt2", "space_group": "Fd-3m", "property": "relaxed structure and ground state", "method": {"name": "PBEsol", "program": "VASP 6.6.1", "in_general": "The crystal is relaxed with density functional theory in VASP, a plane-wave PAW code, using PBEsol, a GGA functional, with spin. DFT starts from a learned potential's guess (PET-MAD or PET-OMat) where that lies near the starting structure, and from the starting structure too where the guess goes far. A few collinear magnetic orders are tried wherever a moment survives, and the relaxation keeps the starting symmetry unless such an order lowers it. All this is at 0 K, for perfectly ordered crystals, without zero-point energy, spin–orbit coupling, a Hubbard U or long-range dispersion forces. VASP gives the energies, forces and stresses, and our own optimiser moves the atoms and the cell, with the stress corrected for the finite cutoff.", "caveats": ["Holding 4f in the core can leave false steps in formation energy against La and Lu, which keep it in the valence. We haven't measured them in PBEsol. A frozen 4f shell overstates the lanthanides' contraction. In our r²SCAN tests against measured cells, insulators' volumes were typically 2% too large with Pr or Nd and 1 to 2% too small with Dy to Tm, against 0.5% too large with Y, La or Lu.", "Our PAW files hold the 4f electrons of Pr in the core, as those of a trivalent ion, so its 4f moments and levels are left out unless a method treats that shell by name."]}, "notes": ["Pr is calculated as trivalent, with its 4f electrons held in the core, so their moment and levels are left out.", "Holding 4f in the core can leave false steps in formation energy against La and Lu, which keep it in the valence. We haven't measured them in PBEsol. A frozen 4f shell overstates the lanthanides' contraction. In our r²SCAN tests against measured cells, insulators' volumes were typically 2% too large with Pr or Nd and 1 to 2% too small with Dy to Tm, against 0.5% too large with Y, La or Lu."], "structure": {"origin_choice": 2, "cell": {"a": 7.72}, "sites": [["Pr", "8a", 0.125, 0.125, 0.125], ["Pt", "16d", 0.5, 0.5, 0.5]], "relaxed_in": "PBEsol", "starting_structure": "a measured one from the Crystallography Open Database", "before_relaxation": {"space_group": "Fd-3m", "origin_choice": 2, "cell": {"a": 7.709}, "sites": [["Pr", "8a", 0.125, 0.125, 0.125], ["Pt", "16d", 0.5, 0.5, 0.5]]}}, "values": {"volume_Å3_per_atom": 19.17, "density_g_per_cm3": 15.33, "formation_energy_eV_per_atom": -1.029, "band_gap_eV": 0.0, "magnetic_order_without_4f_moments": "none"}, "measured": ["Measured at an unlisted temperature: a = 7.709 Å (Cryst. Electr. Field Eff. f-Electron Magn., Proc. 4th Int. Conf. 1981, 13, 1982; COD 1538203). The relaxed volume is 0.4% larger."], "notes_on_the_results": {"notes": ["Relaxed PrPt₂: space group Fd-3m, 6 atoms in the primitive cell, 19.17 Å³ per atom, 15.33 g/cm³", "Neighbours: Pr has 12 Pt at 3.20 Å and 4 Pr at 3.34 Å. Pt has 6 Pt at 2.73 Å and 6 Pr at 3.20 Å [icosahedron].", "Formation energy: −1.029 eV per atom, from double hcp Pr (space group P6_3/mmc) and fcc Pt (space group Fm-3m).", "Magnetism: no moments. No lower state came from starting with parallel spins. Pr's 4f moment is left out, since its 4f electrons are held in the core.", "Band gap (PBEsol): none, so it is a metal. Its electrons could fill whole bands, but these overlap the next by at least 0.78 eV. The density of states at the Fermi level, averaged over about 0.1 eV, is 0.28 per eV per atom."]}, "run_times": {"this_calculation": ["The learned potential PET-OMat, first guess at the structure, which DFT may not use (6 atoms): 7 s on 4 vCPUs (Intel Xeon).", "VASP, PBEsol single point, 4 runs (6 atoms): from 17 s (6×6×6 k-mesh, light settings) to 27 s (6×6×6 k-mesh, spin-polarised, light settings) on 16 vCPUs, summing to 90 s.", "The learned potential PET-OMat, finite-difference Hessian to precondition DFT's relaxation (6 atoms): 10 s on 4 vCPUs (AMD EPYC).", "VASP, PBEsol relaxation (6 atoms, 6×6×6 k-mesh, 3 steps): 43 s on 16 vCPUs (Intel Xeon).", "VASP, PBEsol single point with band energies (6 atoms, 7×7×7 k-mesh, bands at 202 k-points): 83 s on 16 vCPUs (AMD EPYC).", "Together these used 59 vCPU-minutes."]}}